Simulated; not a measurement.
{"material": "amorphous Zn₀.₉Zr₀.₁O₁.₁ on 4H-SiC", "family": "amorphous insulators on GaN and silicon carbide", "design": {"channel": "4H-SiC", "host": "Zn", "guest": "Zr", "share": 0.1, "nitrogen": 0}, "what": "one periodic stack of amorphous Zn₀.₉Zr₀.₁O₁.₁ and 4H-SiC(0001), with two interfaces", "formula": "Zn54Zr6C120H24O78Si120", "method": "Quenched from the melt with the learned potential PET-MAD, and partly relaxed in r²SCAN with the channel's inner planes held. The barriers use this stack's line-up, HSE06 edges for the channel, and dielectric-dependent PBE0 edges for the vibrating glass. The channel is two mirrored halves, whose backs are capped with hydrogen and face each other across a gap.", "check_against_measurements": {"summary": "Barriers for holes were compared with 18 photoemission values from three groups, mostly of simple oxides on GaN. A change of insulator within one group's values was 0.63 eV off, against 1.03 eV for predicting no change, but among the metal oxides alone it was hardly better than predicting no change. Barriers for electrons failed the same check (1.6 eV off, no better than no change), and oxynitrides, the interface's own dipole and the other properties are unchecked.", "properties": {"barrier for holes": {"bar": "missed, with an error in a change of 0.63 eV, where 0.5 was allowed and predicting no change gives 1.03", "least_change_taken_as_resolved": "0.65 eV"}}, "failed": {"barrier for electrons": "an error in a change of 1.63 eV, against a bar of 0.50 and 1.60 for predicting no change"}}, "known_limit": "Against 12 measured cases on GaN and SiC, ten of this method's conduction edges were within about 0.8 eV, as often high as low. MgO's was about 3 eV too low, and that of an oxide of Al and Ti 1.5 eV too high. So a change in the barrier for electrons between insulators was no better than predicting none.", "caveats": ["By our own rule, a cell is partly crystallised if its cations' strongest Bragg peak is over half a perfect crystal's. Glassy ones have 0.15 to 0.4 of it, and some lie between.", "The hybrid's gaps of these glasses can miss those of real films by about 2 eV either way. Silica's is 9.9 eV against a measured 8.9 (Afanas'ev and Stesmans, 2000), and MgO's barriers on GaN are 2.3 eV for holes and 0.1 for electrons, against a measured 1.2 and 2.8 (Supardan and colleagues, 2019)."], "quench_ps": 13.8, "partly_crystallised": false, "strongest_bragg_peak_of_the_cations": 0.221, "barriers_ev": {"electrons": -1.582, "holes": 1.761}, "r2scan_gap_at_one_k_point_ev": 1.552, "largest_force_left_ev_angstrom": 0.084, "structure_from_learned_potential": {"lattice_angstrom": [[9.228, 5.328, 0.0], [-9.228, 5.328, 0.0], [0.0, 0.0, 48.272]], "sites_fractional": [["Si", 0.0042, 0.5048, 0.568], ["Si", 0.167, 0.8399, 0.5674], ["Si", 0.9993, 0.0041, 0.5683], ["Si", 0.1666, 0.3355, 0.5677], ["Si", 0.3367, 0.674, 0.5676], ["Si", 0.3327, 0.1706, 0.5677], ["Si", 0.5004, 0.5062, 0.5689], ["Si", 0.6675, 0.8381, 0.5676], ["Si", 0.5005, 0.007, 0.5669], ["Si", 0.67, 0.3393, 0.5678], ["Si", 0.8335, 0.672, 0.5676], ["Si", 0.8355, 0.1709, 0.5692], ["C", 0.169, 0.672, 0.5551], ["C", 0.3335, 0.0046, 0.5541], ["C", 0.1664, 0.1694, 0.5546], ["C", 0.3339, 0.5046, 0.5552], ["C", 0.5015, 0.8389, 0.5547], ["C", 0.5013, 0.3387, 0.5556], ["C", 0.6663, 0.6706, 0.5548], ["C", 0.8335, 0.0041, 0.5551], ["C", 0.6696, 0.172, 0.555], ["C", 0.8369, 0.5052, 0.555], ["C", 0.9999, 0.8378, 0.5547], ["C", 0.0004, 0.3367, 0.5551], ["Si", 0.167, 0.6674, 0.5157], ["Si", 0.3332, 0.0008, 0.5154], ["Si", 0.1664, 0.1668, 0.5157], ["Si", 0.3335, 0.5007, 0.5158], ["Si", 0.5002, 0.8341, 0.5155], ["Si", 0.5001, 0.3343, 0.516], ["Si", 0.6664, 0.6672, 0.5157], ["Si", 0.8334, 0.0008, 0.5159], ["Si", 0.6675, 0.1677, 0.5158], ["Si", 0.834, 0.5007, 0.5158], ["Si", 0.9999, 0.8342, 0.5157], ["Si", 0.9996, 0.3336, 0.5159], ["C", 0.1667, 0.5, 0.5026], ["C", 0.3333, 0.8333, 0.5026], ["C", 0.1667, 1.0, 0.5026], ["C", 0.3333, 0.3333, 0.5026], ["C", 0.5, 0.6667, 0.5026], ["C", 0.5, 0.1667, 0.5026], ["C", 0.6667, 0.5, 0.5026], ["C", 0.8333, 0.8333, 0.5026], ["C", 0.6667, 1.0, 0.5026], ["C", 0.8333, 0.3333, 0.5026], ["C", 0.0, 0.6667, 0.5026], ["C", 0.0, 0.1667, 0.5026], ["Si", 0.1667, 0.5, 0.4634], ["Si", 0.3333, 0.8333, 0.4634], ["Si", 0.1667, 1.0, 0.4634], ["Si", 0.3333, 0.3333, 0.4634], ["Si", 0.5, 0.6667, 0.4634], ["Si", 0.5, 0.1667, 0.4634], ["Si", 0.6667, 0.5, 0.4634], ["Si", 0.8333, 0.8333, 0.4634], ["Si", 0.6667, 1.0, 0.4634], ["Si", 0.8333, 0.3333, 0.4634], ["Si", 0.0, 0.6667, 0.4634], ["Si", 0.0, 0.1667, 0.4634], ["C", 0.1667, 0.6667, 0.4503], ["C", 0.3333, 0.0, 0.4503], ["C", 0.1667, 0.1667, 0.4503], ["C", 0.3333, 0.5, 0.4503], ["C", 0.5, 0.8333, 0.4503], ["C", 0.5, 0.3333, 0.4503], ["C", 0.6667, 0.6667, 0.4503], ["C", 0.8333, 0.0, 0.4503], ["C", 0.6667, 0.1667, 0.4503], ["C", 0.8333, 0.5, 0.4503], ["C", 0.0, 0.8333, 0.4503], ["C", 0.0, 0.3333, 0.4503], ["Si", 0.1667, 0.6667, 0.4112], ["Si", 0.3333, 0.0, 0.4112], ["Si", 0.1667, 0.1667, 0.4112], ["Si", 0.3333, 0.5, 0.4112], ["Si", 0.5, 0.8333, 0.4112], ["Si", 0.5, 0.3333, 0.4112], ["Si", 0.6667, 0.6667, 0.4112], ["Si", 0.8333, 0.0, 0.4112], ["Si", 0.6667, 0.1667, 0.4112], ["Si", 0.8333, 0.5, 0.4112], ["Si", 0.0, 0.8333, 0.4112], ["Si", 0.0, 0.3333, 0.4112], ["C", 1.0, 0.5, 0.3983], ["C", 0.1667, 0.8333, 0.3983], ["C", 0.0, 0.0, 0.3983], ["C", 0.1667, 0.3333, 0.3983], ["C", 0.3333, 0.6667, 0.3983], ["C", 0.3333, 0.1667, 0.3983], ["C", 0.5, 0.5, 0.3983], ["C", 0.6667, 0.8333, 0.3983], ["C", 0.5, 1.0, 0.3983], ["C", 0.6667, 0.3333, 0.3983], ["C", 0.8333, 0.6667, 0.3983], ["C", 0.8333, 0.1667, 0.3983], ["Si", 1.0, 0.5, 0.3591], ["Si", 0.1667, 0.8333, 0.3591], ["Si", 0.0, 0.0, 0.3591], ["Si", 0.1667, 0.3333, 0.3591], ["Si", 0.3333, 0.6667, 0.3591], ["Si", 0.3333, 0.1667, 0.3591], ["Si", 0.5, 0.5, 0.3591], ["Si", 0.6667, 0.8333, 0.3591], ["Si", 0.5, 1.0, 0.3591], ["Si", 0.6667, 0.3333, 0.3591], ["Si", 0.8333, 0.6667, 0.3591], ["Si", 0.8333, 0.1667, 0.3591], ["C", 0.1667, 0.6667, 0.346], ["C", 0.3333, 0.0, 0.346], ["C", 0.1667, 0.1667, 0.346], ["C", 0.3333, 0.5, 0.346], ["C", 0.5, 0.8333, 0.346], ["C", 0.5, 0.3333, 0.346], ["C", 0.6667, 0.6667, 0.346], ["C", 0.8333, 0.0, 0.346], ["C", 0.6667, 0.1667, 0.346], ["C", 0.8333, 0.5, 0.346], ["C", 0.0, 0.8333, 0.346], ["C", 0.0, 0.3333, 0.346], ["H", 0.1667, 0.6667, 0.3238], ["H", 0.3333, 0.0, 0.3238], ["H", 0.1667, 0.1667, 0.3238], ["H", 0.3333, 0.5, 0.3238], ["H", 0.5, 0.8333, 0.3238], ["H", 0.5, 0.3333, 0.3238], ["H", 0.6667, 0.6667, 0.3238], ["H", 0.8333, 0.0, 0.3238], ["H", 0.6667, 0.1667, 0.3238], ["H", 0.8333, 0.5, 0.3238], ["H", 0.0, 0.8333, 0.3238], ["H", 0.0, 0.3333, 0.3238], ["Si", 0.9986, 0.4999, 0.0006], ["Si", 0.1651, 0.831, 0.0003], ["Si", 0.0055, 0.0006, 0.9996], ["Si", 0.1667, 0.3342, 0.9985], ["Si", 0.3314, 0.667, 0.9996], ["Si", 0.3327, 0.1679, 0.0014], ["Si", 0.4986, 0.5003, 0.0003], ["Si", 0.6669, 0.8357, 0.0012], ["Si", 0.4985, 0.0005, 0.9994], ["Si", 0.6641, 0.3332, 0.9997], ["Si", 0.83, 0.6644, 0.9994], ["Si", 0.8347, 0.1653, 0.9988], ["C", 0.1655, 0.6655, 0.0133], ["C", 0.332, 0.9992, 0.0131], ["C", 0.1675, 0.1691, 0.0133], ["C", 0.3321, 0.5009, 0.0126], ["C", 0.4983, 0.8339, 0.0129], ["C", 0.5001, 0.3342, 0.0135], ["C", 0.6658, 0.6674, 0.0132], ["C", 0.8362, 0.0014, 0.0128], ["C", 0.6674, 0.1667, 0.0119], ["C", 0.8313, 0.4989, 0.0129], ["C", 0.9986, 0.8305, 0.0128], ["C", 0.9988, 0.3325, 0.0123], ["Si", 0.1665, 0.6664, 0.0522], ["Si", 0.3331, 0.9997, 0.0522], ["Si", 0.1667, 0.1674, 0.0521], ["Si", 0.3329, 0.5, 0.0518], ["Si", 0.4994, 0.8333, 0.052], ["Si", 0.5002, 0.3336, 0.0523], ["Si", 0.6667, 0.6668, 0.0522], ["Si", 0.8342, 0.0007, 0.052], ["Si", 0.667, 0.1667, 0.0516], ["Si", 0.8329, 0.4998, 0.052], ["Si", 0.9996, 0.8327, 0.0519], ["Si", 0.9997, 0.3328, 0.0517], ["C", 0.1667, 0.5, 0.0651], ["C", 0.3333, 0.8333, 0.0651], ["C", 0.1667, 1.0, 0.0651], ["C", 0.3333, 0.3333, 0.0651], ["C", 0.5, 0.6667, 0.0651], ["C", 0.5, 0.1667, 0.0651], ["C", 0.6667, 0.5, 0.0651], ["C", 0.8333, 0.8333, 0.0651], ["C", 0.6667, 1.0, 0.0651], ["C", 0.8333, 0.3333, 0.0651], ["C", 0.0, 0.6667, 0.0651], ["C", 0.0, 0.1667, 0.0651], ["Si", 0.1667, 0.5, 0.1043], ["Si", 0.3333, 0.8333, 0.1043], ["Si", 0.1667, 1.0, 0.1043], ["Si", 0.3333, 0.3333, 0.1043], ["Si", 0.5, 0.6667, 0.1043], ["Si", 0.5, 0.1667, 0.1043], ["Si", 0.6667, 0.5, 0.1043], ["Si", 0.8333, 0.8333, 0.1043], ["Si", 0.6667, 1.0, 0.1043], ["Si", 0.8333, 0.3333, 0.1043], ["Si", 0.0, 0.6667, 0.1043], ["Si", 0.0, 0.1667, 0.1043], ["C", 0.1667, 0.6667, 0.1174], ["C", 0.3333, 0.0, 0.1174], ["C", 0.1667, 0.1667, 0.1174], ["C", 0.3333, 0.5, 0.1174], ["C", 0.5, 0.8333, 0.1174], ["C", 0.5, 0.3333, 0.1174], ["C", 0.6667, 0.6667, 0.1174], ["C", 0.8333, 0.0, 0.1174], ["C", 0.6667, 0.1667, 0.1174], ["C", 0.8333, 0.5, 0.1174], ["C", 0.0, 0.8333, 0.1174], ["C", 0.0, 0.3333, 0.1174], ["Si", 0.1667, 0.6667, 0.1565], ["Si", 0.3333, 0.0, 0.1565], ["Si", 0.1667, 0.1667, 0.1565], ["Si", 0.3333, 0.5, 0.1565], ["Si", 0.5, 0.8333, 0.1565], ["Si", 0.5, 0.3333, 0.1565], ["Si", 0.6667, 0.6667, 0.1565], ["Si", 0.8333, 0.0, 0.1565], ["Si", 0.6667, 0.1667, 0.1565], ["Si", 0.8333, 0.5, 0.1565], ["Si", 0.0, 0.8333, 0.1565], ["Si", 0.0, 0.3333, 0.1565], ["C", 1.0, 0.5, 0.1694], ["C", 0.1667, 0.8333, 0.1694], ["C", 0.0, 0.0, 0.1694], ["C", 0.1667, 0.3333, 0.1694], ["C", 0.3333, 0.6667, 0.1694], ["C", 0.3333, 0.1667, 0.1694], ["C", 0.5, 0.5, 0.1694], ["C", 0.6667, 0.8333, 0.1694], ["C", 0.5, 1.0, 0.1694], ["C", 0.6667, 0.3333, 0.1694], ["C", 0.8333, 0.6667, 0.1694], ["C", 0.8333, 0.1667, 0.1694], ["Si", 1.0, 0.5, 0.2086], ["Si", 0.1667, 0.8333, 0.2086], ["Si", 0.0, 0.0, 0.2086], ["Si", 0.1667, 0.3333, 0.2086], ["Si", 0.3333, 0.6667, 0.2086], ["Si", 0.3333, 0.1667, 0.2086], ["Si", 0.5, 0.5, 0.2086], ["Si", 0.6667, 0.8333, 0.2086], ["Si", 0.5, 1.0, 0.2086], ["Si", 0.6667, 0.3333, 0.2086], ["Si", 0.8333, 0.6667, 0.2086], ["Si", 0.8333, 0.1667, 0.2086], ["C", 0.1667, 0.6667, 0.2217], ["C", 0.3333, 0.0, 0.2217], ["C", 0.1667, 0.1667, 0.2217], ["C", 0.3333, 0.5, 0.2217], ["C", 0.5, 0.8333, 0.2217], ["C", 0.5, 0.3333, 0.2217], ["C", 0.6667, 0.6667, 0.2217], ["C", 0.8333, 0.0, 0.2217], ["C", 0.6667, 0.1667, 0.2217], ["C", 0.8333, 0.5, 0.2217], ["C", 0.0, 0.8333, 0.2217], ["C", 0.0, 0.3333, 0.2217], ["H", 0.1667, 0.6667, 0.2439], ["H", 0.3333, 0.0, 0.2439], ["H", 0.1667, 0.1667, 0.2439], ["H", 0.3333, 0.5, 0.2439], ["H", 0.5, 0.8333, 0.2439], ["H", 0.5, 0.3333, 0.2439], ["H", 0.6667, 0.6667, 0.2439], ["H", 0.8333, 0.0, 0.2439], ["H", 0.6667, 0.1667, 0.2439], ["H", 0.8333, 0.5, 0.2439], ["H", 0.0, 0.8333, 0.2439], ["H", 0.0, 0.3333, 0.2439], ["Zn", 0.4994, 0.7322, 0.8404], ["O", 0.4983, 0.4979, 0.9665], ["O", 0.1479, 0.7856, 0.8085], ["Zn", 0.8315, 0.5003, 0.9423], ["Zr", 0.5059, 0.8102, 0.7361], ["O", 0.1616, 0.5195, 0.8063], ["O", 0.3765, 0.7942, 0.8576], ["Zn", 0.2835, 0.2747, 0.7327], ["O", 0.7835, 0.6792, 0.8165], ["Zn", 0.9235, 0.5574, 0.7203], ["O", 0.9841, 0.5456, 0.8444], ["Zn", 0.8445, 0.2863, 0.7564], ["Zn", 0.9929, 0.3339, 0.9421], ["O", 0.8188, 0.8528, 0.9185], ["O", 0.5067, 0.2185, 0.6572], ["O", 0.8463, 0.1721, 0.6032], ["Zn", 0.3614, 0.3511, 0.8317], ["O", 0.2207, 0.2263, 0.8555], ["O", 0.175, 0.0355, 0.6603], ["Zn", 0.2922, 0.9549, 0.7901], ["O", 0.2452, 0.0124, 0.7563], ["Zn", 0.3225, 0.4788, 0.9375], ["Zn", 0.3262, 0.5004, 0.621], ["Zr", 0.7595, 0.7399, 0.6833], ["O", 0.6642, 0.8395, 0.602], ["O", 0.4674, 0.9519, 0.7139], ["Zn", 0.6597, 0.0325, 0.7999], ["O", 0.4976, 0.5209, 0.603], ["Zn", 0.6743, 0.672, 0.6244], ["Zn", 0.5465, 0.5374, 0.8935], ["O", 0.3495, 0.6446, 0.7053], ["O", 0.7969, 0.8539, 0.6503], ["Zn", 0.8615, 0.9931, 0.9473], ["O", 0.4963, 0.0007, 0.9653], ["O", 0.6221, 0.7104, 0.8679], ["O", 0.9707, 0.8497, 0.8602], ["Zn", 0.6713, 0.6807, 0.9462], ["Zn", 0.7941, 0.8299, 0.8454], ["Zn", 0.4296, 0.0807, 0.737], ["Zn", 0.1819, 0.6964, 0.6211], ["Zn", 0.1047, 0.636, 0.7815], ["O", 0.8133, 0.6485, 0.9656], ["O", 0.04, 0.4655, 0.7011], ["O", 0.981, 0.6604, 0.9178], ["Zn", 0.3737, 0.7954, 0.6794], ["Zn", 0.3094, 0.2054, 0.8905], ["O", 0.7476, 0.5667, 0.7157], ["Zn", 0.9705, 0.8251, 0.9033], ["Zn", 0.2261, 0.4533, 0.6871], ["O", 0.1978, 0.758, 0.6598], ["Zn", 0.6074, 0.2642, 0.7898], ["O", 0.5473, 0.6558, 0.7646], ["O", 0.9355, 0.1738, 0.6597], ["O", 0.099, 0.7534, 0.7175], ["O", 0.3365, 0.1682, 0.9675], ["Zn", 0.9461, 0.4016, 0.8178], ["Zn", 0.8395, 0.9979, 0.7427], ["Zn", 0.1811, 0.6265, 0.7271], ["Zn", 0.9674, 0.7083, 0.8312], ["O", 0.1507, 0.021, 0.9095], ["O", 0.4246, 0.2376, 0.7151], ["O", 0.1854, 0.4854, 0.6487], ["O", 0.6458, 0.4514, 0.8748], ["Zn", 0.8415, 0.5129, 0.6187], ["O", 0.1648, 0.8439, 0.6013], ["Zn", 0.0357, 0.088, 0.6786], ["O", 0.6813, 0.8845, 0.8202], ["Zn", 0.3431, 0.2052, 0.6771], ["O", 0.6235, 0.1454, 0.8664], ["O", 0.8748, 0.5568, 0.6573], ["Zr", 0.3377, 0.538, 0.7834], ["Zn", 0.4908, 0.3288, 0.9451], ["O", 0.5375, 0.9257, 0.6585], ["Zn", 0.6337, 0.3522, 0.7201], ["O", 0.6687, 0.8435, 0.9672], ["O", 0.1688, 0.3381, 0.6013], ["Zn", 0.7189, 0.3288, 0.8864], ["Zn", 0.0473, 0.5532, 0.6659], ["Zn", 0.6487, 0.1536, 0.9391], ["O", 0.7238, 0.2838, 0.6921], ["O", 0.6187, 0.5627, 0.6614], ["O", 0.8385, 0.1596, 0.9638], ["O", 0.6514, 0.951, 0.7626], ["O", 0.3298, 0.0464, 0.864], ["O", 0.4997, 0.0135, 0.6007], ["Zn", 0.195, 0.6664, 0.8395], ["Zn", 0.8934, 0.2538, 0.6943], ["O", 0.9012, 0.1839, 0.7309], ["Zn", 0.0562, 0.8865, 0.7394], ["O", 0.8715, 0.8494, 0.7586], ["O", 0.6755, 0.3441, 0.6019], ["O", 0.1535, 0.4873, 0.9203], ["O", 0.2965, 0.8448, 0.9167], ["Zn", 0.4951, 0.1552, 0.8389], ["O", 0.02, 0.0019, 0.9665], ["O", 0.344, 0.6865, 0.6025], ["Zr", 0.1496, 0.6567, 0.935], ["O", 0.2096, 0.2702, 0.6951], ["O", 0.1696, 0.8274, 0.9662], ["O", 0.4853, 0.0535, 0.804], ["O", 0.9982, 0.006, 0.6021], ["O", 0.5279, 0.33, 0.8187], ["O", 0.3131, 0.6976, 0.7607], ["O", 0.6633, 0.7967, 0.713], ["Zn", 0.7198, 0.7824, 0.7903], ["O", 0.4602, 0.1336, 0.9176], ["O", 0.3974, 0.3686, 0.9143], ["O", 0.8242, 0.6673, 0.6013], ["O", 0.4331, 0.5463, 0.8204], ["O", 0.9671, 0.8998, 0.7], ["O", 0.1638, 0.3416, 0.9649], ["O", 0.3307, 0.1653, 0.6015], ["O", 0.5992, 0.9677, 0.9135], ["Zn", 0.4963, 0.8282, 0.9449], ["Zn", 0.6552, 0.8373, 0.8985], ["Zn", 0.6739, 0.4101, 0.6655], ["Zn", 0.1158, 0.856, 0.6814], ["Zn", 0.5199, 0.8714, 0.6214], ["Zn", 0.5029, 0.18, 0.6189], ["O", 0.5121, 0.6598, 0.9219], ["O", 0.7971, 0.2511, 0.7977], ["Zn", 0.5803, 0.0971, 0.678], ["Zn", 0.8455, 0.0139, 0.6259], ["Zr", 0.2698, 0.0051, 0.9385], ["O", 0.6309, 0.2432, 0.7521], ["Zn", 0.1416, 0.0233, 0.8551], ["Zn", 0.0175, 0.3129, 0.6278], ["Zr", 0.4506, 0.9726, 0.885], ["O", 0.013, 0.5123, 0.6027], ["O", 0.6569, 0.333, 0.9653], ["O", 0.3256, 0.6733, 0.9653], ["O", 0.2693, 0.3579, 0.7649], ["Zn", 0.7041, 0.6715, 0.742], ["O", 0.8073, 0.3277, 0.9207], ["Zn", 0.663, 0.512, 0.8376], ["O", 0.9714, 0.5033, 0.7558], ["O", 0.9982, 0.5057, 0.9664], ["Zn", 0.1608, 0.0073, 0.6209]]}, "structure_after_r2scan": {"lattice_angstrom": [[9.228, 5.328, 0.0], [-9.228, 5.328, 0.0], [0.0, 0.0, 48.272]], "sites_fractional": [["Si", 0.0037, 0.5018, 0.5679], ["Si", 0.1669, 0.8364, 0.5671], ["Si", 0.9992, 0.001, 0.568], ["Si", 0.1657, 0.3317, 0.567], ["Si", 0.3351, 0.6694, 0.5673], ["Si", 0.3317, 0.1678, 0.5674], ["Si", 0.4995, 0.5026, 0.5685], ["Si", 0.6676, 0.8348, 0.5674], ["Si", 0.4999, 0.0037, 0.5669], ["Si", 0.6698, 0.3368, 0.5677], ["Si", 0.8337, 0.6686, 0.5675], ["Si", 0.8348, 0.1672, 0.5695], ["C", 0.1686, 0.669, 0.5549], ["C", 0.3333, 0.0021, 0.5541], ["C", 0.1657, 0.1663, 0.5543], ["C", 0.3332, 0.5014, 0.5549], ["C", 0.5009, 0.8356, 0.5549], ["C", 0.5009, 0.3359, 0.5555], ["C", 0.6664, 0.6677, 0.5549], ["C", 0.8332, 0.0013, 0.5551], ["C", 0.6691, 0.1691, 0.5552], ["C", 0.8366, 0.5025, 0.555], ["C", 0.9998, 0.835, 0.5547], ["C", 0.9994, 0.3337, 0.5551], ["Si", 0.1669, 0.6669, 0.5156], ["Si", 0.3331, 0.0004, 0.5154], ["Si", 0.1663, 0.1661, 0.5155], ["Si", 0.3334, 0.5002, 0.5157], ["Si", 0.5001, 0.8336, 0.5156], ["Si", 0.5, 0.3338, 0.5159], ["Si", 0.6665, 0.6667, 0.5157], ["Si", 0.8334, 0.0004, 0.5159], ["Si", 0.6676, 0.1672, 0.5159], ["Si", 0.834, 0.5002, 0.5157], ["Si", 0.9998, 0.8337, 0.5156], ["Si", 0.9992, 0.333, 0.5159], ["C", 0.1667, 0.5, 0.5026], ["C", 0.3333, 0.8333, 0.5026], ["C", 0.1667, 1.0, 0.5026], ["C", 0.3333, 0.3333, 0.5026], ["C", 0.5, 0.6667, 0.5026], ["C", 0.5, 0.1667, 0.5026], ["C", 0.6667, 0.5, 0.5026], ["C", 0.8333, 0.8333, 0.5026], ["C", 0.6667, 1.0, 0.5026], ["C", 0.8333, 0.3333, 0.5026], ["C", 0.0, 0.6667, 0.5026], ["C", 0.0, 0.1667, 0.5026], ["Si", 0.1667, 0.5, 0.4634], ["Si", 0.3333, 0.8333, 0.4634], ["Si", 0.1667, 1.0, 0.4634], ["Si", 0.3333, 0.3333, 0.4634], ["Si", 0.5, 0.6667, 0.4634], ["Si", 0.5, 0.1667, 0.4634], ["Si", 0.6667, 0.5, 0.4634], ["Si", 0.8333, 0.8333, 0.4634], ["Si", 0.6667, 1.0, 0.4634], ["Si", 0.8333, 0.3333, 0.4634], ["Si", 0.0, 0.6667, 0.4634], ["Si", 0.0, 0.1667, 0.4634], ["C", 0.1667, 0.6667, 0.4503], ["C", 0.3333, 0.0, 0.4503], ["C", 0.1667, 0.1667, 0.4503], ["C", 0.3333, 0.5, 0.4503], ["C", 0.5, 0.8333, 0.4503], ["C", 0.5, 0.3333, 0.4503], ["C", 0.6667, 0.6667, 0.4503], ["C", 0.8333, 0.0, 0.4503], ["C", 0.6667, 0.1667, 0.4503], ["C", 0.8333, 0.5, 0.4503], ["C", 0.0, 0.8333, 0.4503], ["C", 0.0, 0.3333, 0.4503], ["Si", 0.1667, 0.6667, 0.4112], ["Si", 0.3333, 0.0, 0.4112], ["Si", 0.1667, 0.1667, 0.4112], ["Si", 0.3333, 0.5, 0.4112], ["Si", 0.5, 0.8333, 0.4112], ["Si", 0.5, 0.3333, 0.4112], ["Si", 0.6667, 0.6667, 0.4112], ["Si", 0.8333, 0.0, 0.4112], ["Si", 0.6667, 0.1667, 0.4112], ["Si", 0.8333, 0.5, 0.4112], ["Si", 0.0, 0.8333, 0.4112], ["Si", 0.0, 0.3333, 0.4112], ["C", 1.0, 0.5, 0.3983], ["C", 0.1667, 0.8333, 0.3983], ["C", 0.0, 0.0, 0.3983], ["C", 0.1667, 0.3333, 0.3983], ["C", 0.3333, 0.6667, 0.3983], ["C", 0.3333, 0.1667, 0.3983], ["C", 0.5, 0.5, 0.3983], ["C", 0.6667, 0.8333, 0.3983], ["C", 0.5, 1.0, 0.3983], ["C", 0.6667, 0.3333, 0.3983], ["C", 0.8333, 0.6667, 0.3983], ["C", 0.8333, 0.1667, 0.3983], ["Si", 1.0, 0.5, 0.3591], ["Si", 0.1667, 0.8333, 0.3591], ["Si", 0.0, 0.0, 0.3591], ["Si", 0.1667, 0.3333, 0.3591], ["Si", 0.3333, 0.6667, 0.3591], ["Si", 0.3333, 0.1667, 0.3591], ["Si", 0.5, 0.5, 0.3591], ["Si", 0.6667, 0.8333, 0.3591], ["Si", 0.5, 1.0, 0.3591], ["Si", 0.6667, 0.3333, 0.3591], ["Si", 0.8333, 0.6667, 0.3591], ["Si", 0.8333, 0.1667, 0.3591], ["C", 0.1667, 0.6667, 0.346], ["C", 0.3333, 0.0, 0.346], ["C", 0.1667, 0.1667, 0.346], ["C", 0.3333, 0.5, 0.346], ["C", 0.5, 0.8333, 0.346], ["C", 0.5, 0.3333, 0.346], ["C", 0.6667, 0.6667, 0.346], ["C", 0.8333, 0.0, 0.346], ["C", 0.6667, 0.1667, 0.346], ["C", 0.8333, 0.5, 0.346], ["C", 0.0, 0.8333, 0.346], ["C", 0.0, 0.3333, 0.346], ["H", 0.1667, 0.6667, 0.3238], ["H", 0.3333, 0.0, 0.3238], ["H", 0.1667, 0.1667, 0.3238], ["H", 0.3333, 0.5, 0.3238], ["H", 0.5, 0.8333, 0.3238], ["H", 0.5, 0.3333, 0.3238], ["H", 0.6667, 0.6667, 0.3238], ["H", 0.8333, 0.0, 0.3238], ["H", 0.6667, 0.1667, 0.3238], ["H", 0.8333, 0.5, 0.3238], ["H", 0.0, 0.8333, 0.3238], ["H", 0.0, 0.3333, 0.3238], ["Si", 0.9979, 0.4973, 0.0008], ["Si", 0.1644, 0.8293, 0.9998], ["Si", 0.0047, 0.9986, 0.9997], ["Si", 0.1666, 0.332, 0.9988], ["Si", 0.3301, 0.6645, 0.9998], ["Si", 0.3315, 0.1643, 0.0009], ["Si", 0.4976, 0.4995, 0.0012], ["Si", 0.6663, 0.8335, 0.0014], ["Si", 0.4977, 0.9984, 0.9992], ["Si", 0.6646, 0.3312, 0.0001], ["Si", 0.8294, 0.6619, 0.9994], ["Si", 0.8342, 0.1625, 0.9992], ["C", 0.1646, 0.6641, 0.0131], ["C", 0.3314, 0.9971, 0.0128], ["C", 0.1674, 0.1669, 0.0131], ["C", 0.331, 0.4991, 0.013], ["C", 0.4977, 0.8322, 0.0127], ["C", 0.499, 0.3318, 0.0132], ["C", 0.6659, 0.666, 0.0133], ["C", 0.8354, 0.9989, 0.013], ["C", 0.6666, 0.1644, 0.0119], ["C", 0.8313, 0.4971, 0.013], ["C", 0.9982, 0.8287, 0.0125], ["C", 0.9986, 0.3304, 0.0124], ["Si", 0.1663, 0.6663, 0.0521], ["Si", 0.3328, 0.9992, 0.052], ["Si", 0.1668, 0.167, 0.052], ["Si", 0.3325, 0.4997, 0.052], ["Si", 0.4992, 0.833, 0.052], ["Si", 0.4997, 0.3329, 0.0523], ["Si", 0.6668, 0.6667, 0.0523], ["Si", 0.8341, 0.0002, 0.052], ["Si", 0.6668, 0.1662, 0.0517], ["Si", 0.8329, 0.4996, 0.0521], ["Si", 0.9995, 0.8322, 0.0518], ["Si", 0.9997, 0.3324, 0.0518], ["C", 0.1667, 0.5, 0.0651], ["C", 0.3333, 0.8333, 0.0651], ["C", 0.1667, 1.0, 0.0651], ["C", 0.3333, 0.3333, 0.0651], ["C", 0.5, 0.6667, 0.0651], ["C", 0.5, 0.1667, 0.0651], ["C", 0.6667, 0.5, 0.0651], ["C", 0.8333, 0.8333, 0.0651], ["C", 0.6667, 1.0, 0.0651], ["C", 0.8333, 0.3333, 0.0651], ["C", 0.0, 0.6667, 0.0651], ["C", 0.0, 0.1667, 0.0651], ["Si", 0.1667, 0.5, 0.1043], ["Si", 0.3333, 0.8333, 0.1043], ["Si", 0.1667, 1.0, 0.1043], ["Si", 0.3333, 0.3333, 0.1043], ["Si", 0.5, 0.6667, 0.1043], ["Si", 0.5, 0.1667, 0.1043], ["Si", 0.6667, 0.5, 0.1043], ["Si", 0.8333, 0.8333, 0.1043], ["Si", 0.6667, 1.0, 0.1043], ["Si", 0.8333, 0.3333, 0.1043], ["Si", 0.0, 0.6667, 0.1043], ["Si", 0.0, 0.1667, 0.1043], ["C", 0.1667, 0.6667, 0.1174], ["C", 0.3333, 0.0, 0.1174], ["C", 0.1667, 0.1667, 0.1174], ["C", 0.3333, 0.5, 0.1174], ["C", 0.5, 0.8333, 0.1174], ["C", 0.5, 0.3333, 0.1174], ["C", 0.6667, 0.6667, 0.1174], ["C", 0.8333, 0.0, 0.1174], ["C", 0.6667, 0.1667, 0.1174], ["C", 0.8333, 0.5, 0.1174], ["C", 0.0, 0.8333, 0.1174], ["C", 0.0, 0.3333, 0.1174], ["Si", 0.1667, 0.6667, 0.1565], ["Si", 0.3333, 0.0, 0.1565], ["Si", 0.1667, 0.1667, 0.1565], ["Si", 0.3333, 0.5, 0.1565], ["Si", 0.5, 0.8333, 0.1565], ["Si", 0.5, 0.3333, 0.1565], ["Si", 0.6667, 0.6667, 0.1565], ["Si", 0.8333, 0.0, 0.1565], ["Si", 0.6667, 0.1667, 0.1565], ["Si", 0.8333, 0.5, 0.1565], ["Si", 0.0, 0.8333, 0.1565], ["Si", 0.0, 0.3333, 0.1565], ["C", 1.0, 0.5, 0.1694], ["C", 0.1667, 0.8333, 0.1694], ["C", 0.0, 0.0, 0.1694], ["C", 0.1667, 0.3333, 0.1694], ["C", 0.3333, 0.6667, 0.1694], ["C", 0.3333, 0.1667, 0.1694], ["C", 0.5, 0.5, 0.1694], ["C", 0.6667, 0.8333, 0.1694], ["C", 0.5, 1.0, 0.1694], ["C", 0.6667, 0.3333, 0.1694], ["C", 0.8333, 0.6667, 0.1694], ["C", 0.8333, 0.1667, 0.1694], ["Si", 1.0, 0.5, 0.2086], ["Si", 0.1667, 0.8333, 0.2086], ["Si", 0.0, 0.0, 0.2086], ["Si", 0.1667, 0.3333, 0.2086], ["Si", 0.3333, 0.6667, 0.2086], ["Si", 0.3333, 0.1667, 0.2086], ["Si", 0.5, 0.5, 0.2086], ["Si", 0.6667, 0.8333, 0.2086], ["Si", 0.5, 1.0, 0.2086], ["Si", 0.6667, 0.3333, 0.2086], ["Si", 0.8333, 0.6667, 0.2086], ["Si", 0.8333, 0.1667, 0.2086], ["C", 0.1667, 0.6667, 0.2217], ["C", 0.3333, 0.0, 0.2217], ["C", 0.1667, 0.1667, 0.2217], ["C", 0.3333, 0.5, 0.2217], ["C", 0.5, 0.8333, 0.2217], ["C", 0.5, 0.3333, 0.2217], ["C", 0.6667, 0.6667, 0.2217], ["C", 0.8333, 0.0, 0.2217], ["C", 0.6667, 0.1667, 0.2217], ["C", 0.8333, 0.5, 0.2217], ["C", 0.0, 0.8333, 0.2217], ["C", 0.0, 0.3333, 0.2217], ["H", 0.1667, 0.6667, 0.2439], ["H", 0.3333, 0.0, 0.2439], ["H", 0.1667, 0.1667, 0.2439], ["H", 0.3333, 0.5, 0.2439], ["H", 0.5, 0.8333, 0.2439], ["H", 0.5, 0.3333, 0.2439], ["H", 0.6667, 0.6667, 0.2439], ["H", 0.8333, 0.0, 0.2439], ["H", 0.6667, 0.1667, 0.2439], ["H", 0.8333, 0.5, 0.2439], ["H", 0.0, 0.8333, 0.2439], ["H", 0.0, 0.3333, 0.2439], ["Zn", 0.4977, 0.6955, 0.8402], ["O", 0.4962, 0.4998, 0.9673], ["O", 0.1489, 0.7487, 0.8047], ["Zn", 0.827, 0.487, 0.9426], ["Zr", 0.5007, 0.7578, 0.7359], ["O", 0.1507, 0.4786, 0.8066], ["O", 0.362, 0.7407, 0.8571], ["Zn", 0.2707, 0.2021, 0.7355], ["O", 0.7879, 0.6472, 0.8186], ["Zn", 0.9194, 0.5159, 0.7215], ["O", 0.9474, 0.5111, 0.8389], ["Zn", 0.8386, 0.2361, 0.7553], ["Zn", 0.9955, 0.3256, 0.9431], ["O", 0.8181, 0.8438, 0.9185], ["O", 0.508, 0.2016, 0.6563], ["O", 0.8436, 0.1625, 0.6037], ["Zn", 0.4183, 0.3447, 0.8326], ["O", 0.2857, 0.2228, 0.8586], ["O", 0.1743, 0.0048, 0.6598], ["Zn", 0.2873, 0.9252, 0.7874], ["O", 0.2372, 0.9901, 0.7541], ["Zn", 0.3246, 0.474, 0.9376], ["Zn", 0.3219, 0.4892, 0.6206], ["Zr", 0.7629, 0.7051, 0.682], ["O", 0.6646, 0.8334, 0.602], ["O", 0.4418, 0.8873, 0.7161], ["Zn", 0.6536, 0.9868, 0.7986], ["O", 0.4955, 0.5151, 0.6028], ["Zn", 0.6699, 0.6574, 0.6236], ["Zn", 0.5542, 0.5324, 0.894], ["O", 0.3529, 0.6045, 0.7028], ["O", 0.7937, 0.8271, 0.6504], ["Zn", 0.8592, 0.9836, 0.9476], ["O", 0.4941, 0.9975, 0.9647], ["O", 0.6278, 0.696, 0.8692], ["O", 0.9812, 0.8425, 0.8594], ["Zn", 0.6687, 0.6753, 0.9469], ["Zn", 0.7957, 0.8, 0.8453], ["Zn", 0.4277, 0.0357, 0.7353], ["Zn", 0.177, 0.6889, 0.6205], ["Zn", 0.0982, 0.5915, 0.7786], ["O", 0.8112, 0.6421, 0.9655], ["O", 0.037, 0.4321, 0.7016], ["O", 0.9735, 0.6405, 0.9174], ["Zn", 0.3799, 0.7677, 0.6792], ["Zn", 0.4128, 0.2392, 0.8881], ["O", 0.7424, 0.5223, 0.7143], ["Zn", 0.9627, 0.8049, 0.9038], ["Zn", 0.2249, 0.4089, 0.6877], ["O", 0.2001, 0.7276, 0.6602], ["Zn", 0.6154, 0.2286, 0.7878], ["O", 0.5385, 0.6046, 0.764], ["O", 0.9335, 0.1403, 0.6595], ["O", 0.0928, 0.714, 0.7184], ["O", 0.3368, 0.1614, 0.9665], ["Zn", 0.9369, 0.3639, 0.8145], ["Zn", 0.8268, 0.9471, 0.7414], ["Zn", 0.1903, 0.6023, 0.7232], ["Zn", 0.9906, 0.7179, 0.8292], ["O", 0.1453, 0.9924, 0.9082], ["O", 0.4232, 0.193, 0.7145], ["O", 0.1795, 0.4477, 0.6501], ["O", 0.6285, 0.4046, 0.8757], ["Zn", 0.8443, 0.5086, 0.6188], ["O", 0.1659, 0.8384, 0.6011], ["Zn", 0.0331, 0.0527, 0.6783], ["O", 0.6752, 0.8416, 0.8189], ["Zn", 0.3399, 0.1719, 0.6774], ["O", 0.6144, 0.1031, 0.8647], ["O", 0.8821, 0.542, 0.6581], ["Zr", 0.3264, 0.4863, 0.783], ["Zn", 0.4953, 0.3344, 0.9485], ["O", 0.5389, 0.9012, 0.6576], ["Zn", 0.6309, 0.3089, 0.7188], ["O", 0.6676, 0.8398, 0.9672], ["O", 0.1685, 0.3299, 0.6006], ["Zn", 0.7025, 0.2735, 0.8877], ["Zn", 0.0489, 0.5202, 0.6655], ["Zn", 0.6553, 0.1393, 0.9406], ["O", 0.7281, 0.2526, 0.6896], ["O", 0.6181, 0.535, 0.66], ["O", 0.8371, 0.1533, 0.9641], ["O", 0.6427, 0.9055, 0.7614], ["O", 0.3172, 0.9781, 0.8581], ["O", 0.4979, 0.0074, 0.6009], ["Zn", 0.1878, 0.6294, 0.8359], ["Zn", 0.8949, 0.2191, 0.6942], ["O", 0.8945, 0.1357, 0.7297], ["Zn", 0.0457, 0.8462, 0.7389], ["O", 0.8613, 0.8008, 0.7584], ["O", 0.6761, 0.3416, 0.6019], ["O", 0.1537, 0.4792, 0.9203], ["O", 0.2962, 0.8295, 0.9166], ["Zn", 0.4872, 0.1092, 0.8362], ["O", 0.0192, 0.0006, 0.9665], ["O", 0.3396, 0.6758, 0.6026], ["Zr", 0.1451, 0.6451, 0.9354], ["O", 0.2029, 0.2261, 0.6974], ["O", 0.1705, 0.8255, 0.9654], ["O", 0.4806, 0.0161, 0.8004], ["O", 0.9981, 0.0013, 0.602], ["O", 0.5687, 0.3055, 0.8191], ["O", 0.299, 0.6386, 0.759], ["O", 0.6649, 0.7565, 0.7128], ["Zn", 0.7079, 0.7233, 0.7911], ["O", 0.4563, 0.1175, 0.9124], ["O", 0.4158, 0.3706, 0.9162], ["O", 0.8264, 0.6623, 0.6014], ["O", 0.4311, 0.5161, 0.8191], ["O", 0.9687, 0.8637, 0.6994], ["O", 0.1656, 0.3381, 0.9651], ["O", 0.328, 0.1624, 0.6013], ["O", 0.597, 0.9565, 0.9133], ["Zn", 0.4931, 0.8195, 0.9451], ["Zn", 0.6555, 0.8285, 0.8987], ["Zn", 0.6794, 0.3897, 0.6652], ["Zn", 0.1138, 0.8216, 0.6809], ["Zn", 0.5119, 0.8571, 0.6197], ["Zn", 0.5013, 0.1779, 0.6173], ["O", 0.51, 0.6557, 0.9222], ["O", 0.7944, 0.2001, 0.7964], ["Zn", 0.5913, 0.0821, 0.6712], ["Zn", 0.8381, 0.9904, 0.6256], ["Zr", 0.2749, 0.9997, 0.937], ["O", 0.6273, 0.1969, 0.7501], ["Zn", 0.1625, 0.0201, 0.8661], ["Zn", 0.0169, 0.2817, 0.6277], ["Zr", 0.4365, 0.9279, 0.8828], ["O", 0.0136, 0.5094, 0.6025], ["O", 0.6584, 0.3282, 0.9654], ["O", 0.3226, 0.6681, 0.9655], ["O", 0.264, 0.3042, 0.7664], ["Zn", 0.6968, 0.6234, 0.7411], ["O", 0.8062, 0.3099, 0.9212], ["Zn", 0.7331, 0.4699, 0.8402], ["O", 0.9411, 0.4523, 0.758], ["O", 0.9959, 0.4984, 0.9664], ["Zn", 0.1601, 0.999, 0.6202]]}, "definitions": "The barrier for holes is the channel's valence edge less the insulator's, and that for electrons is the insulator's conduction edge less the channel's. By our own rule, the glass's valence edge passes over one filled level for every 20 anions, which in oxides usually puts it 0.2 to 0.7 eV under the highest, and with nitrogen can put it further. Its conduction edge passes over up to as many empty levels that are spread over fewer than ten atoms.", "run_times": ["r²SCAN and HSE06 on the channel's crystal (8 atoms): 8 s on 16 vCPUs (Intel Xeon).", "melt, quench and vibrations of the glass with PET-MAD, 6 runs (134 atoms): 2,871 to 3,085 s each on 4 vCPUs (AMD EPYC).", "r²SCAN relaxation of the glass in the DFT code, 6 runs (134 atoms): 192 to 820 s each on 16 vCPUs (AMD EPYC, Intel Xeon).", "levels of the glass in the DFT code, once with HSE06 and twice with dielectric-dependent PBE0, 6 runs (134 atoms): 472 to 1,155 s each on 16 vCPUs (AMD EPYC, Intel Xeon).", "melt and quench of the insulator on the channel with PET-MAD, 10 runs (306 atoms): 1,119 to 6,105 s each on 16 vCPUs (AMD EPYC, Intel Xeon).", "r²SCAN relaxation of the stack in the DFT code, 10 runs (402 atoms): 207 to 806 s each on 16 vCPUs (AMD EPYC, Intel Xeon)."]}